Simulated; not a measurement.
{"material": "amorphous La₅₃Si₂₆Al₂₁ oxide", "family": "amorphous high-κ oxides", "design": {"base": "La", "second": "Si", "second_percent": 26, "third": "Al", "third_percent": 21, "fourth": null, "fourth_percent": 0, "nitrogen": 0}, "nominal_atomic_percent": {"Al": 7.98, "La": 20.15, "O": 61.98, "Si": 9.89}, "method": "One cell of this glass, which learned potentials quenched from the melt and DFT then relaxed. One cell's values scatter about the glass's. Springs kept the hot anions from pairing. So fast a quench leaves more disorder than a real glass has, and the composition may really crystallise or unmix. VASP then calculated the cells in r²SCAN+rVV10 at one k-point, without spin. A learned potential proposes how the ions follow a strain or a field, and directions in which it slides are pinned. That can leave one cell's modulus a fifth too high. The moduli are Voigt's averages, an upper bound. Neighbours are counted within 1.32 times the cation's usual distance to its three nearest anions, and their means are over the cations. The mean bond length averages each kind of bond's median. The formation energy is from the elements' crystals and molecules, with no correction. The electrons' responses are plain r²SCAN's. The spectrum is of independent electrons on a finer mesh, with the empty bands raised by HSE06's shift. Tauc's line is fitted where α is 30,000 to 200,000 per cm, and no gap is given where it ends well below the cells' lowest transitions. The index is at 633 nm, from ε∞ in a finite field, with that spectrum's dispersion.", "check_against_measurements": {"summary": "Against measurements on dense films and bulk glasses of oxides and oxynitrides, this method's mean error, and its root-mean-square error in a change, were: density 1% low and 5% (45 cases); Young's modulus 18% low and 21% (29 cases); index 1% high and 3% (34 cases); dielectric constant κ 3% low and 37% (76 cases); Tauc gap 13% low and 23% (31 cases, and 1 with no value). Over amorphous materials of all sorts, they were 1% high and 2% for 50 bond lengths, and 1% high and 13% for 53 coordination numbers. No formation energy or thermal conductivity was compared.", "properties": {"density": {"bar": "met", "least_change_taken_as_resolved": "12%"}, "Young's modulus": {"bar": "missed, with an error in a change of 21% (23% among films), against a bar of 11% and 64% for predicting no change", "least_change_taken_as_resolved": "26%"}, "refractive index": {"bar": "missed, with an error in a change of 4.1% among films, against a bar of 3.5% and 19% for predicting no change", "least_change_taken_as_resolved": "7%"}, "dielectric constant κ": {"bar": "missed, with an error in a change of 37% (45% among films), against a bar of 15% and 90% for predicting no change", "least_change_taken_as_resolved": "57%"}, "Tauc gap": {"bar": "missed, with an error in a change of 23%, against a bar of 9% and 39% for predicting no change", "least_change_taken_as_resolved": "26%"}, "mean bond length": {"bar": "missed, with an error in a change of 2.7% among films, against a bar of 2% and 22% for predicting no change", "least_change_taken_as_resolved": "4%"}, "mean coordination number": {"bar": "missed, with an error in a change of 13% (15% among films), against a bar of 10% and 69% for predicting no change", "least_change_taken_as_resolved": "17%"}}}, "atoms_in_the_cell": {"Al": 8, "La": 20, "O": 62, "Si": 10}, "density_g_per_cm3": 4.757, "youngs_modulus_gpa": 74.57, "mean_coordination": 5.395, "mean_bond_length_angstrom": 2.203, "formation_energy_ev_per_atom": -3.476, "static_dielectric_constant": 14.489, "refractive_index": 1.835, "tauc_gap_ev": 5.881, "bulk_modulus_gpa": 71.002, "shear_modulus_gpa": 28.141, "electronic_dielectric_constant": 3.294, "hse06_gap_between_levels_at_gamma_ev": 5.336, "failures": [], "structure_from_the_learned_potential": {"cubic_cell_side_angstrom": 11.418, "positions_angstrom": {"Al": [[1.977, 10.337, 8.464], [2.504, 7.096, 0.871], [9.699, 6.112, 0.636], [9.589, 7.305, 5.283], [7.939, 3.316, 8.404], [0.612, 0.867, 6.248], [5.738, 4.796, 6.946], [5.969, 10.192, 6.764]], "La": [[3.308, 6.063, 5.421], [8.409, 0.734, 6.533], [6.654, 5.15, 10.819], [4.396, 9.956, 1.545], [4.016, 1.315, 6.415], [1.196, 0.528, 2.737], [0.313, 9.362, 0.013], [6.48, 11.401, 9.857], [4.407, 3.607, 2.152], [0.879, 9.25, 5.652], [8.675, 2.646, 2.391], [10.243, 0.8, 9.573], [0.567, 3.753, 1.169], [7.612, 9.878, 3.671], [2.851, 1.005, 10.728], [11.379, 3.976, 4.941], [2.057, 3.651, 7.963], [0.51, 6.738, 8.69], [3.845, 8.084, 9.605], [6.345, 6.54, 3.273]], "O": [[11.176, 4.365, 8.493], [4.876, 0.308, 0.023], [10.313, 8.318, 9.295], [5.034, 8.597, 3.806], [6.409, 4.106, 8.384], [11.189, 2.538, 2.974], [6.357, 2.266, 2.277], [4.604, 1.932, 4.143], [8.254, 7.649, 4.27], [3.208, 1.778, 8.471], [2.922, 5.632, 9.405], [4.529, 4.071, 11.029], [9.473, 5.678, 5.935], [9.101, 9.508, 0.808], [8.737, 4.306, 9.619], [2.979, 8.355, 5.425], [10.773, 5.581, 10.706], [2.329, 2.203, 1.578], [8.934, 10.325, 8.285], [4.573, 10.394, 5.743], [2.903, 10.313, 3.7], [10.704, 7.136, 1.622], [8.102, 1.641, 8.785], [1.495, 2.343, 5.86], [8.889, 0.143, 2.524], [8.306, 7.061, 0.116], [5.965, 6.904, 9.505], [3.487, 10.331, 9.338], [6.873, 9.306, 10.745], [1.328, 5.467, 6.393], [10.832, 0.05, 0.779], [10.692, 2.866, 10.673], [2.559, 5.334, 0.722], [7.454, 10.049, 5.903], [0.836, 10.949, 9.661], [8.42, 0.511, 11.309], [4.04, 7.827, 0.542], [9.38, 4.553, 1.296], [5.639, 6.59, 6.98], [1.83, 11.165, 6.914], [4.147, 4.16, 6.628], [8.601, 3.348, 6.785], [11.108, 7.534, 4.257], [6.306, 5.046, 1.614], [10.686, 1.19, 7.288], [4.282, 5.4, 3.563], [6.024, 0.376, 7.469], [6.854, 8.498, 1.802], [8.034, 7.708, 7.965], [0.121, 11.295, 4.862], [1.635, 7.627, 10.809], [1.667, 7.645, 2.338], [2.115, 10.622, 0.922], [6.833, 4.826, 5.508], [10.123, 8.377, 6.655], [0.653, 5.341, 3.146], [2.0, 3.451, 10.453], [1.681, 8.642, 8.0], [5.762, 11.19, 3.005], [5.718, 8.982, 7.996], [7.255, 1.269, 4.536], [9.024, 3.838, 4.291]], "Si": [[5.969, 1.291, 3.534], [3.063, 4.648, 10.704], [3.908, 9.425, 4.617], [9.305, 8.766, 8.096], [0.307, 6.9, 2.862], [7.736, 8.571, 0.446], [6.432, 7.517, 8.083], [9.253, 11.158, 1.025], [10.347, 4.221, 9.863], [8.399, 4.471, 5.629]]}}, "structure_relaxed_by_dft": {"cubic_cell_side_angstrom": 11.42, "positions_angstrom": {"Al": [[1.985, 10.345, 8.465], [2.511, 7.101, 0.884], [9.696, 6.125, 0.628], [9.587, 7.315, 5.291], [7.956, 3.318, 8.406], [0.614, 0.867, 6.252], [5.739, 4.787, 6.95], [5.971, 10.19, 6.771]], "La": [[3.312, 6.051, 5.423], [8.41, 0.728, 6.551], [6.673, 5.137, 10.817], [4.395, 9.975, 1.545], [4.032, 1.312, 6.406], [1.194, 0.538, 2.734], [0.318, 9.361, 0.007], [6.481, 11.414, 9.868], [4.418, 3.61, 2.138], [0.885, 9.258, 5.661], [8.689, 2.649, 2.369], [10.232, 0.778, 9.587], [0.581, 3.77, 1.157], [7.592, 9.875, 3.677], [2.837, 1.013, 10.727], [11.381, 3.991, 4.936], [2.07, 3.658, 7.958], [0.528, 6.742, 8.695], [3.869, 8.107, 9.635], [6.34, 6.546, 3.266]], "O": [[11.198, 4.383, 8.49], [4.866, 0.339, 0.023], [10.324, 8.306, 9.314], [5.04, 8.61, 3.801], [6.422, 4.102, 8.386], [11.193, 2.544, 2.954], [6.379, 2.274, 2.285], [4.592, 1.934, 4.128], [8.242, 7.651, 4.28], [3.18, 1.76, 8.458], [2.934, 5.65, 9.395], [4.541, 4.065, 11.017], [9.474, 5.675, 5.91], [9.084, 9.509, 0.785], [8.756, 4.297, 9.626], [2.973, 8.345, 5.412], [10.797, 5.576, 10.724], [2.331, 2.216, 1.578], [8.928, 10.32, 8.319], [4.579, 10.392, 5.746], [2.895, 10.329, 3.712], [10.676, 7.159, 1.631], [8.101, 1.641, 8.796], [1.48, 2.35, 5.851], [8.898, 0.125, 2.543], [8.295, 7.064, 0.094], [5.968, 6.89, 9.511], [3.491, 10.334, 9.353], [6.823, 9.315, 10.761], [1.336, 5.47, 6.387], [10.835, 0.036, 0.78], [10.724, 2.855, 10.663], [2.571, 5.338, 0.718], [7.462, 10.043, 5.917], [0.836, 10.962, 9.657], [8.412, 0.535, 11.338], [4.049, 7.836, 0.561], [9.371, 4.555, 1.272], [5.632, 6.581, 6.985], [1.83, 11.166, 6.911], [4.149, 4.132, 6.63], [8.616, 3.345, 6.789], [11.103, 7.552, 4.264], [6.314, 5.039, 1.612], [10.691, 1.186, 7.3], [4.268, 5.398, 3.546], [6.02, 0.373, 7.481], [6.853, 8.49, 1.81], [8.039, 7.695, 7.975], [0.12, 11.298, 4.864], [1.648, 7.633, 10.822], [1.652, 7.663, 2.33], [2.117, 10.619, 0.923], [6.83, 4.815, 5.506], [10.128, 8.379, 6.668], [0.637, 5.353, 3.137], [2.009, 3.458, 10.439], [1.698, 8.646, 8.0], [5.765, 11.2, 2.998], [5.722, 8.977, 7.999], [7.235, 1.268, 4.573], [9.023, 3.809, 4.29]], "Si": [[5.975, 1.298, 3.538], [3.076, 4.658, 10.695], [3.903, 9.428, 4.618], [9.311, 8.757, 8.114], [0.292, 6.921, 2.862], [7.717, 8.569, 0.439], [6.433, 7.507, 8.086], [9.249, 11.152, 1.034], [10.37, 4.222, 9.864], [8.399, 4.46, 5.624]]}}, "run_times": ["melt and quench on the learned potential PET-MAD-S 1.6 (with VASP's single points, to correct its pressure), 6 runs (97 to 100 atoms): 5,161 to 6,052 s each on 4 vCPUs (AMD EPYC).", "r²SCAN+rVV10 relaxation in VASP, 6 runs (97 to 100 atoms): 494 to 1,225 s each on 16 vCPUs (AMD EPYC).", "r²SCAN response to a field in VASP, 4 runs (100 atoms): 1,219 to 2,667 s each on 16 vCPUs (AMD EPYC, Intel Xeon).", "r²SCAN+rVV10 force constants in VASP, 4 runs (100 atoms): 1,129 to 1,987 s each on 16 vCPUs (AMD EPYC).", "r²SCAN+rVV10 elastic constants in VASP, 6 runs (97 to 100 atoms): 1,597 to 2,985 s each on 16 vCPUs (AMD EPYC, Intel Xeon).", "HSE06 levels in VASP, 4 runs (100 atoms): 262 to 398 s each on 16 vCPUs (AMD EPYC, Intel Xeon).", "r²SCAN optical spectrum in VASP, 4 runs (100 atoms): 812 to 1,542 s each on 16 vCPUs (AMD EPYC, Intel Xeon).", "r²SCAN response to a field in VASP (again, by damped steps, as the Born charges had missed their sum rule), 2 runs (100 atoms): 1,663 to 4,048 s each on 16 vCPUs (AMD EPYC, Intel Xeon)."]}